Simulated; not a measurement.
{"formula": "HfZrGeC", "space_group": "P-6m2", "property": "Bader charges", "method": {"name": "r²SCAN, with Bader's analysis of the density", "program": "our DFT code", "known_error": "In our tests on over 100 crystals, our DFT code's and VASP's mean charges of an element differed by 0.01 e in the median, and by about 0.3 e at most, in perchlorates, where our DFT code's match a calculation with all the electrons."}, "notes": ["A Bader charge is not an oxidation state: in a salt it's usually smaller, and in an alloy it also counts how the atoms share the space.", "Our own script averages the atoms' charges, and gives any maximum of the density on a bond between two like atoms of a non-metal or metalloid to those atoms.", "Electrons between the atoms, as in an electride, count as an atom's unless the density has a maximum there.", "The values leave out spin–orbit coupling."], "values": {"mean_charges_e": {"Hf": 1.74, "Zr": 1.64, "Ge": -1.18, "C": -2.21}, "mean_basin_volumes_Å3": {"Hf": 13.1, "Zr": 13.6, "Ge": 23.8, "C": 14.3}}, "structure": {"cell": {"a": 3.318, "c": 13.588}, "sites": [["Hf", "2g", 0, 0, 0.3449], ["Zr", "2h", "1/3", "2/3", 0.159], ["Ge", "1a", 0, 0, 0], ["Ge", "1d", "1/3", "2/3", 0.5], ["C", "2i", "2/3", "1/3", 0.2554]], "relaxed_in": "r²SCAN", "starting_structure": "a calculated one from the Open Quantum Materials Database"}, "ground_state": {"method": "r²SCAN", "program": "our DFT code", "energy_above_hull_meV_per_atom": 84, "magnetic_order": "none"}, "run_times": {"this_property": ["Our DFT code, r²SCAN single point with Bader charges (8 atoms, 900 k-points): 28 s on 4 vCPUs (AMD EPYC)."]}}